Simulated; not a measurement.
{"formula": "LiNdGeO4", "space_group": "Pbcn", "property": "infrared spectrum", "method": {"name": "r²SCAN, from the harmonic vibrations at Γ and the Born charges", "program": "our DFT code", "known_error": "In our tests of r²SCAN on 200 measured infrared and Raman lines of 41 crystals, half of the frequencies were within 1.6% and nine in ten within 7%, soft ones worst, but no intensity was compared with a measurement; none of those tests used our PAW files with 4f in the core."}, "notes": ["By symmetry, the optical modes are 9Ag + 12B1g + 9B2g + 12B3g, seen in Raman spectra alone; 11B1u + 8B2u + 11B3u, seen in infrared spectra alone; and 9Au, seen in neither.", "Only a few kinds of bond are examined in naming a mode's motion, so it may also stretch others.", "The lines are at their harmonic, transverse frequencies. Stability away from Γ wasn't calculated. Intensities are areas, averaged over directions and for a mole of the formula as it's written. A relative one has the largest as 100, and is null where symmetry forbids the line. Brackets give the direction of the field that is absorbed. Only the main shares of the kinetic energy are given.", "The remaining notes are on the crystal's structure and ground state.", "Nd is calculated as trivalent, with its 4f electrons held in the core, so their moment and levels are left out. Its PAW file is pslibrary's, regenerated with an added f projector that was set by agreement with VASP.", "The gap in r²SCAN is usually too narrow, but the 4f levels that are left out, above all Pr's and Tb's, can really lie inside a wide gap, and make the real one narrower still."], "caution": "Some of these results are doubtful; see the notes after them.", "structure": {"cell": {"a": 5.105, "b": 11.95, "c": 5.403}, "sites": [["Li", "4c", 0, 0.2334, 0.25], ["Nd", "4c", 0, 0.887, 0.25], ["Ge", "4c", 0, 0.611, 0.25], ["O", "8d", 0.1755, 0.2973, 0.5473], ["O", "8d", 0.2506, 0.0431, 0.4136]], "relaxed_in": "r²SCAN", "starting_structure": "a measured one from the Crystallography Open Database"}, "values": {"infrared_active_lines": 30, "strongest_line_cm-1": 733, "its_intensity_km_per_mol": 664, "total_intensity_km_per_mol": 4731, "highest_polar_longitudinal_frequency_cm-1": 836, "lines": [{"frequency_cm-1": 77, "symmetry": "B1u (∥ c)", "relative_intensity": 1, "raman_active": false, "kinetic_energy": "Nd 61%, O 24%"}, {"frequency_cm-1": 83, "symmetry": "B3u (∥ a)", "relative_intensity": 0, "raman_active": false, "kinetic_energy": "Nd 68%, Ge 19%"}, {"frequency_cm-1": 84, "symmetry": "B1g", "relative_intensity": null, "raman_active": true, "kinetic_energy": "Nd 46%, Ge 32%, O 20%"}, {"frequency_cm-1": 96, "symmetry": "B3g", "relative_intensity": null, "raman_active": true, "kinetic_energy": "Nd 77%"}, {"frequency_cm-1": 114, "symmetry": "B1g", "relative_intensity": null, "raman_active": true, "kinetic_energy": "Nd 91%"}, {"frequency_cm-1": 123, "symmetry": "Au", "relative_intensity": null, "raman_active": false, "kinetic_energy": "Nd 78%, O 18%"}, {"frequency_cm-1": 127, "symmetry": "B3u (∥ a)", "relative_intensity": 11, "raman_active": false, "kinetic_energy": "O 85%"}, {"frequency_cm-1": 131, "symmetry": "Ag", "relative_intensity": null, "raman_active": true, "kinetic_energy": "Nd 54%, Ge 37%"}, {"frequency_cm-1": 133, "symmetry": "B3g", "relative_intensity": null, "raman_active": true, "kinetic_energy": "Nd 71%, Ge 23%"}, {"frequency_cm-1": 148, "symmetry": "B3g", "relative_intensity": null, "raman_active": true, "kinetic_energy": "Ge 40%, O 34%, Nd 24%", "motion": "shifts GeO₄ groups"}, {"frequency_cm-1": 155, "symmetry": "B1u (∥ c)", "relative_intensity": 28, "raman_active": false, "kinetic_energy": "O 56%, Nd 38%"}, {"frequency_cm-1": 157, "symmetry": "B2g", "relative_intensity": null, "raman_active": true, "kinetic_energy": "Nd 37%, Ge 35%, O 26%", "motion": "shifts GeO₄ groups"}, {"frequency_cm-1": 168, "symmetry": "B1g", "relative_intensity": null, "raman_active": true, "kinetic_energy": "Nd 36%, Ge 36%, O 28%"}, {"frequency_cm-1": 168, "symmetry": "B3g", "relative_intensity": null, "raman_active": true, "kinetic_energy": "O 54%, Ge 27%"}, {"frequency_cm-1": 178, "symmetry": "Au", "relative_intensity": null, "raman_active": false, "kinetic_energy": "Ge 72%, O 20%", "motion": "shifts GeO₄ groups"}, {"frequency_cm-1": 179, "symmetry": "B3u (∥ a)", "relative_intensity": 9, "raman_active": false, "kinetic_energy": "Ge 36%, Nd 35%, O 25%", "motion": "stretches Nd–O"}, {"frequency_cm-1": 183, "symmetry": "B2g", "relative_intensity": null, "raman_active": true, "kinetic_energy": "Nd 61%, Ge 30%"}, {"frequency_cm-1": 186, "symmetry": "Ag", "relative_intensity": null, "raman_active": true, "kinetic_energy": "O 43%, Nd 30%, Ge 18%"}, {"frequency_cm-1": 187, "symmetry": "B1u (∥ c)", "relative_intensity": 1, "raman_active": false, "kinetic_energy": "O 50%, Nd 25%, Ge 24%", "motion": "stretches Nd–O"}, {"frequency_cm-1": 190, "symmetry": "B2u (∥ b)", "relative_intensity": 37, "raman_active": false, "kinetic_energy": "Nd 48%, Ge 28%, O 24%", "motion": "stretches Nd–O"}, {"frequency_cm-1": 214, "symmetry": "B3u (∥ a)", "relative_intensity": 31, "raman_active": false, "kinetic_energy": "Ge 36%, Nd 32%, O 30%"}, {"frequency_cm-1": 217, "symmetry": "B2u (∥ b)", "relative_intensity": 26, "raman_active": false, "kinetic_energy": "O 71%, Li 21%"}, {"frequency_cm-1": 220, "symmetry": "B1u (∥ c)", "relative_intensity": 0, "raman_active": false, "kinetic_energy": "Ge 46%, O 42%"}, {"frequency_cm-1": 223, "symmetry": "B1g", "relative_intensity": null, "raman_active": true, "kinetic_energy": "O 45%, Ge 34%, Nd 19%", "motion": "stretches Nd–O"}, {"frequency_cm-1": 225, "symmetry": "Au", "relative_intensity": null, "raman_active": false, "kinetic_energy": "O 80%", "motion": "turns GeO₄ groups"}, {"frequency_cm-1": 247, "symmetry": "Ag", "relative_intensity": null, "raman_active": true, "kinetic_energy": "O 69%, Ge 16%"}, {"frequency_cm-1": 257, "symmetry": "B1u (∥ c)", "relative_intensity": 1, "raman_active": false, "kinetic_energy": "O 58%, Ge 25%", "motion": "stretches Nd–O"}, {"frequency_cm-1": 259, "symmetry": "B1g", "relative_intensity": null, "raman_active": true, "kinetic_energy": "O 73%, Ge 22%", "motion": "turns GeO₄ groups"}, {"frequency_cm-1": 261, "symmetry": "B3g", "relative_intensity": null, "raman_active": true, "kinetic_energy": "O 74%, Ge 17%", "motion": "turns GeO₄ groups"}, {"frequency_cm-1": 270, "symmetry": "B2g", "relative_intensity": null, "raman_active": true, "kinetic_energy": "O 65%, Li 35%"}, {"frequency_cm-1": 281, "symmetry": "B3u (∥ a)", "relative_intensity": 7, "raman_active": false, "kinetic_energy": "O 98%", "motion": "turns GeO₄ groups"}, {"frequency_cm-1": 322, "symmetry": "B2g", "relative_intensity": null, "raman_active": true, "kinetic_energy": "O 69%, Li 24%", "motion": "stretches Nd–O"}, {"frequency_cm-1": 322, "symmetry": "B1g", "relative_intensity": null, "raman_active": true, "kinetic_energy": "O 71%, Ge 23%", "motion": "turns GeO₄ groups"}, {"frequency_cm-1": 325, "symmetry": "B3g", "relative_intensity": null, "raman_active": true, "kinetic_energy": "O 80%", "motion": "turns GeO₄ groups"}, {"frequency_cm-1": 332, "symmetry": "Ag", "relative_intensity": null, "raman_active": true, "kinetic_energy": "O 61%, Li 39%", "motion": "stretches Nd–O"}, {"frequency_cm-1": 336, "symmetry": "Au", "relative_intensity": null, "raman_active": false, "kinetic_energy": "Li 50%, O 49%"}, {"frequency_cm-1": 337, "symmetry": "B2u (∥ b)", "relative_intensity": 0, "raman_active": false, "kinetic_energy": "Li 60%, O 24%, Ge 15%"}, {"frequency_cm-1": 347, "symmetry": "Ag", "relative_intensity": null, "raman_active": true, "kinetic_energy": "O 59%, Li 38%", "motion": "bends GeO₄ groups"}, {"frequency_cm-1": 348, "symmetry": "B3u (∥ a)", "relative_intensity": 10, "raman_active": false, "kinetic_energy": "O 70%, Ge 20%", "motion": "stretches Nd–O"}, {"frequency_cm-1": 357, "symmetry": "Au", "relative_intensity": null, "raman_active": false, "kinetic_energy": "O 63%, Li 34%", "motion": "bends GeO₄ groups"}, {"frequency_cm-1": 369, "symmetry": "B1u (∥ c)", "relative_intensity": 79, "raman_active": false, "kinetic_energy": "O 81%", "motion": "bends GeO₄ groups"}, {"frequency_cm-1": 373, "symmetry": "B3g", "relative_intensity": null, "raman_active": true, "kinetic_energy": "O 63%, Ge 31%", "motion": "bends GeO₄ groups"}, {"frequency_cm-1": 379, "symmetry": "B2u (∥ b)", "relative_intensity": 81, "raman_active": false, "kinetic_energy": "O 84%", "motion": "stretches Nd–O"}, {"frequency_cm-1": 379, "symmetry": "B3u (∥ a)", "relative_intensity": 10, "raman_active": false, "kinetic_energy": "O 67%, Ge 21%", "motion": "bends GeO₄ groups"}, {"frequency_cm-1": 379, "symmetry": "B1g", "relative_intensity": null, "raman_active": true, "kinetic_energy": "O 65%, Li 29%"}, {"frequency_cm-1": 379, "symmetry": "B1u (∥ c)", "relative_intensity": 0, "raman_active": false, "kinetic_energy": "O 64%, Li 29%"}, {"frequency_cm-1": 380, "symmetry": "Ag", "relative_intensity": null, "raman_active": true, "kinetic_energy": "O 89%", "motion": "bends GeO₄ groups"}, {"frequency_cm-1": 384, "symmetry": "Au", "relative_intensity": null, "raman_active": false, "kinetic_energy": "O 94%", "motion": "bends GeO₄ groups"}, {"frequency_cm-1": 399, "symmetry": "B3g", "relative_intensity": null, "raman_active": true, "kinetic_energy": "O 80%, Li 17%", "motion": "bends GeO₄ groups"}, {"frequency_cm-1": 400, "symmetry": "B2g", "relative_intensity": null, "raman_active": true, "kinetic_energy": "O 71%, Li 20%", "motion": "bends GeO₄ groups"}, {"frequency_cm-1": 403, "symmetry": "B1g", "relative_intensity": null, "raman_active": true, "kinetic_energy": "O 81%", "motion": "bends GeO₄ groups"}, {"frequency_cm-1": 432, "symmetry": "Ag", "relative_intensity": null, "raman_active": true, "kinetic_energy": "O 88%", "motion": "bends GeO₄ groups"}, {"frequency_cm-1": 439, "symmetry": "B2g", "relative_intensity": null, "raman_active": true, "kinetic_energy": "O 97%", "motion": "bends GeO₄ groups"}, {"frequency_cm-1": 449, "symmetry": "B2u (∥ b)", "relative_intensity": 30, "raman_active": false, "kinetic_energy": "O 95%", "motion": "bends GeO₄ groups"}, {"frequency_cm-1": 451, "symmetry": "B1u (∥ c)", "relative_intensity": 29, "raman_active": false, "kinetic_energy": "Li 84%"}, {"frequency_cm-1": 453, "symmetry": "B3u (∥ a)", "relative_intensity": 54, "raman_active": false, "kinetic_energy": "Li 83%, O 17%"}, {"frequency_cm-1": 453, "symmetry": "B3g", "relative_intensity": null, "raman_active": true, "kinetic_energy": "Li 84%, O 16%"}, {"frequency_cm-1": 453, "symmetry": "B1g", "relative_intensity": null, "raman_active": true, "kinetic_energy": "Li 77%, O 21%"}, {"frequency_cm-1": 479, "symmetry": "B3u (∥ a)", "relative_intensity": 4, "raman_active": false, "kinetic_energy": "Li 87%"}, {"frequency_cm-1": 485, "symmetry": "B3g", "relative_intensity": null, "raman_active": true, "kinetic_energy": "Li 77%, O 18%"}, {"frequency_cm-1": 489, "symmetry": "B1g", "relative_intensity": null, "raman_active": true, "kinetic_energy": "Li 69%, O 25%"}, {"frequency_cm-1": 492, "symmetry": "B1u (∥ c)", "relative_intensity": 20, "raman_active": false, "kinetic_energy": "Li 69%, O 24%"}, {"frequency_cm-1": 515, "symmetry": "B2u (∥ b)", "relative_intensity": 0, "raman_active": false, "kinetic_energy": "O 90%", "motion": "bends GeO₄ groups"}, {"frequency_cm-1": 519, "symmetry": "Au", "relative_intensity": null, "raman_active": false, "kinetic_energy": "O 95%", "motion": "bends GeO₄ groups"}, {"frequency_cm-1": 525, "symmetry": "B2g", "relative_intensity": null, "raman_active": true, "kinetic_energy": "O 84%", "motion": "bends GeO₄ groups"}, {"frequency_cm-1": 666, "symmetry": "B1g", "relative_intensity": null, "raman_active": true, "kinetic_energy": "O 85%", "motion": "stretches Ge–O antisymmetrically"}, {"frequency_cm-1": 667, "symmetry": "B1u (∥ c)", "relative_intensity": 48, "raman_active": false, "kinetic_energy": "O 85%", "motion": "stretches Ge–O antisymmetrically"}, {"frequency_cm-1": 671, "symmetry": "B3u (∥ a)", "relative_intensity": 10, "raman_active": false, "kinetic_energy": "O 85%", "motion": "stretches Ge–O antisymmetrically"}, {"frequency_cm-1": 672, "symmetry": "B3g", "relative_intensity": null, "raman_active": true, "kinetic_energy": "O 83%, Ge 16%", "motion": "stretches Ge–O antisymmetrically"}, {"frequency_cm-1": 685, "symmetry": "B2u (∥ b)", "relative_intensity": 48, "raman_active": false, "kinetic_energy": "O 89%", "motion": "stretches Ge–O antisymmetrically"}, {"frequency_cm-1": 690, "symmetry": "Ag", "relative_intensity": null, "raman_active": true, "kinetic_energy": "O 84%, Ge 16%", "motion": "stretches Ge–O antisymmetrically"}, {"frequency_cm-1": 702, "symmetry": "Au", "relative_intensity": null, "raman_active": false, "kinetic_energy": "O 88%", "motion": "stretches Ge–O"}, {"frequency_cm-1": 728, "symmetry": "B2g", "relative_intensity": null, "raman_active": true, "kinetic_energy": "O 82%", "motion": "stretches Ge–O antisymmetrically"}, {"frequency_cm-1": 732, "symmetry": "B1u (∥ c)", "relative_intensity": 30, "raman_active": false, "kinetic_energy": "O 79%, Ge 21%", "motion": "stretches Ge–O antisymmetrically"}, {"frequency_cm-1": 733, "symmetry": "B3u (∥ a)", "relative_intensity": 100, "raman_active": false, "kinetic_energy": "O 80%, Ge 20%", "motion": "stretches Ge–O antisymmetrically"}, {"frequency_cm-1": 759, "symmetry": "B2u (∥ b)", "relative_intensity": 3, "raman_active": false, "kinetic_energy": "O 99%", "motion": "stretches Ge–O symmetrically"}, {"frequency_cm-1": 762, "symmetry": "Ag", "relative_intensity": null, "raman_active": true, "kinetic_energy": "O 98%", "motion": "stretches Ge–O"}, {"frequency_cm-1": 763, "symmetry": "B1g", "relative_intensity": null, "raman_active": true, "kinetic_energy": "O 84%, Ge 16%", "motion": "stretches Ge–O antisymmetrically"}, {"frequency_cm-1": 764, "symmetry": "B3g", "relative_intensity": null, "raman_active": true, "kinetic_energy": "O 84%, Ge 16%", "motion": "stretches Ge–O antisymmetrically"}, {"frequency_cm-1": 768, "symmetry": "Au", "relative_intensity": null, "raman_active": false, "kinetic_energy": "O 94%", "motion": "stretches Ge–O"}, {"frequency_cm-1": 770, "symmetry": "B2g", "relative_intensity": null, "raman_active": true, "kinetic_energy": "O 99%", "motion": "stretches Ge–O"}]}, "ground_state": {"method": "r²SCAN", "program": "our DFT code", "energy_above_hull_meV_per_atom": 0, "magnetic_order_without_4f_moments": "none"}, "notes_on_the_results": {"notes": ["The second strongest line, at 379 cm⁻¹, is 81% as strong as the strongest, so a small error could make them change places.", "The Born charges, as means over directions and each element's atoms, are 1.05 for Li, 4.00 for Nd, 3.43 for Ge and −2.12 for O. A line's dipole needn't follow from the mean Born charges, since their principal values run from −2.83 to −1.52 for O."]}, "run_times": {"this_property": ["Our DFT code, r²SCAN DFPT Γ-point phonons, permittivity and Born charges with their ground state (28 atoms, 36 k-points, 144-point k-mesh for the field's response in a reduced basis): 1.7 min on one H100 GPU."]}}